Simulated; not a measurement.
{"formula": "NbPtGa", "space_group": "F-43m", "property": "electronic permittivity and Born charges", "method": {"name": "HSE06 perturbation theory, with the ions held, on the structure from r²SCAN", "program": "dft", "known_error": "In our tests of HSE06 on 19 crystals without moments, the electronic permittivity was typically 2% from the measured one, and at worst 35% too low."}, "notes": ["The indices and the reflectance, at normal incidence, hold well below the gap and above the vibrations, and the polarisability is by Clausius and Mossotti's relation.", "The structure's stability wasn't tested in HSE06.", "The values leave out spin–orbit coupling.", "The remaining notes are on the crystal's structure and ground state.", "In an intermetallic compound, boride, carbide or silicide of a transition metal, the gap in r²SCAN can be too wide as well as too narrow.", "With spin–orbit coupling a gap in r²SCAN is usually too narrow, so it needn't be nearer the real one than the gap without."], "caution": "Some of these results are doubtful; see the notes after them.", "values": {"electronic_permittivity": 20.4, "refractive_index": 4.51, "principal_refractive_indices": [4.513, 4.513, 4.513], "birefringence": 0.0, "reflectance_below_the_gap": 0.406, "electronic_polarisability_Å3_per_formula_unit": 11.3, "electronic_permittivity_tensor": [[20.4, 0, 0], [0, 20.4, 0], [0, 0, 20.4]], "born_charges_e": [{"site": "Nb", "mean": 4.17}, {"site": "Pt", "mean": -5.1}, {"site": "Ga", "mean": 0.93}]}, "structure": {"cell": {"a": 6.027}, "sites": [["Nb", "4a", 0, 0, 0], ["Pt", "4c", 0.25, 0.25, 0.25], ["Ga", "4b", 0.5, 0.5, 0.5]], "relaxed_in": "r²SCAN", "starting_structure": "a calculated one from the Alexandria database"}, "ground_state": {"method": "r²SCAN", "program": "dft", "energy_above_hull_meV_per_atom": 0, "magnetic_order": "none"}, "notes_on_the_results": {"notes": ["Where the gap without exact exchange is narrow or closed, as it is here, HSE06's electronic permittivity can be far off."]}, "run_times": {"this_property": ["HSE06 single point (3 atoms, 5×5×5 k-mesh): 8 s on 16 vCPUs (AMD EPYC).", "HSE06 DFPT permittivity and Born charges with their ground state (3 atoms, 5×5×5 k-mesh, 8×8×8 non-uniform k-mesh for the field's response in a reduced basis, 3×3×3 k-mesh for the exact exchange in that response): 1.7 min on 16 vCPUs (AMD EPYC).", "Together these used 30 vCPU-minutes."]}}